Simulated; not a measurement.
{"formula": "AlS", "space_group": "Pnnm", "property": "Bader charges", "method": {"name": "r²SCAN, with Bader's analysis of the density", "program": "our DFT code", "known_error": "In our tests on over 100 crystals, our DFT code's and VASP's mean charges of an element differed by 0.01 e in the median, and by about 0.3 e at most, in perchlorates, where our DFT code's match a calculation with all the electrons."}, "notes": ["A Bader charge is not an oxidation state: in a salt it's usually smaller, and in an alloy it also counts how the atoms share the space.", "Our own script averages the atoms' charges, and gives any maximum of the density on a bond between two like atoms of a non-metal or metalloid to those atoms.", "The remaining notes are on the crystal's structure and ground state.", "The gap in r²SCAN is typically 20 to 30% too narrow, by our tests."], "caution": "Some of these results are doubtful; see the notes after them.", "structure": {"cell": {"a": 5.538, "b": 9.232, "c": 3.627}, "sites": [["Al", "4g", 0.0867, 0.1302, 0], ["S", "4g", 0.1685, 0.6708, 0]], "relaxed_in": "r²SCAN", "starting_structure": "a calculated one from the Alexandria database"}, "values": {"mean_charges_e": {"Al": null, "S": -1.62}, "mean_basin_volumes_Å3": {"Al": 8.7, "S": 34.0}, "electrons_outside_the_atoms_per_formula_unit": null}, "ground_state": {"method": "r²SCAN", "program": "our DFT code", "energy_above_hull_meV_per_atom": 63, "magnetic_order": "none"}, "notes_on_the_results": {"notes": ["The density has maxima away from the nuclei, whose 0.38 electrons per formula unit belong to no atom.", "Some are so faint that a small change of the density could remove them. Al has +2.00 e with them and about +1.62 without, so its charge is not settled.", "The basins leave out 8% of the cell, where the density is under 0.001 electrons per bohr³ or belongs to no atom.", "The remaining notes are on the crystal's structure and ground state.", "Another structure of this formula, one built by analogy with a form of GaS, in space group P6_3/mmc, lies 45 meV per atom below the crystal."]}, "run_times": {"this_property": ["Our DFT code, r²SCAN single point with Bader charges (8 atoms, 210 k-points): 21 s on 4 vCPUs (Intel Xeon)."]}}